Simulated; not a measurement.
{"formula": "Ag3Cu4F12", "space_group": "C2/m", "property": "altermagnetism and spin splitting", "method": {"name": "r²SCAN+U (U = 3 eV on Cu)", "program": "dft", "known_error": "Its classing of a given order agreed with a second analysis for all 137 antiferromagnets in our tests, so it is as sure as the calculated order and structure."}, "notes": ["These values belong to the calculated collinear order, which may well not be the real one, and another order would have others.", "The remaining notes are on the crystal's structure and ground state.", "r²SCAN+U can choose the wrong magnetic order, or give one to a crystal that really has none.", "With a U, an order of the d orbitals can distort a crystal far more than it really does."], "caution": "The crystal's structure or ground state is in some doubt; see the notes after the results.", "values": {"is_altermagnet": false, "largest_spin_moment_within_a_sphere_μB": 0.79}, "structure": {"cell": {"a": 11.233, "b": 7.587, "c": 8.033, "beta": 133.73}, "sites": [["Ag", "2a", 0, 0, 0], ["Ag", "2b", 0, 0.5, 0], ["Ag", "2c", 0, 0, 0.5], ["Cu", "4e", 0.25, 0.25, 0], ["Cu", "4f", 0.25, 0.25, 0.5], ["F", "4i", 0.2698, 0, 0.9835], ["F", "4i", 0.2957, 0, 0.5781], ["F", "8j", 0.0241, 0.2021, 0.3258], ["F", "8j", 0.1881, 0.2182, 0.1662]], "relaxed_in": "r²SCAN+U (U = 3 eV on Cu)", "starting_structure": "a calculated one from the Alexandria database"}, "ground_state": {"method": "r²SCAN+U", "program": "dft", "energy_above_hull_meV_per_atom": 20, "magnetic_order": "antiferromagnetic", "kind_of_order_is_decided_in_this_method": false}, "notes_on_the_results": {"notes": ["In the calculated order, spins are opposed in all of the Cu1–Cu1 pairs at 3.79 Å and in all of the Cu2–Cu2 pairs at 3.79 Å. An element's sites are numbered as they come in the structure. The real crystal's pattern can be another.", "It isn't an altermagnet, since a translation takes one spin's atoms to the other's, which makes the two spins' bands the same at every k-point. None of the orders that were searched is one.", "The remaining notes are on the crystal's structure and ground state.", "The crystal's relaxation began in space group Im-3 with 19 atoms in the primitive cell, and didn't keep that symmetry.", "The magnetic order is undecided, since the lowest states are too close to rank with confidence.", "The ground state's Fermi level lies less than 0.1 eV below a gap of about 1.8 eV, with 2 holes between them for every 38 atoms.", "The crystal comes out as a metal with its U, which suits insulators: a U favours moments, and an order of charges or orbitals that would open a gap can be missed."]}}